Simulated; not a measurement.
{"material": "P4/nmm HfSiS(001) on Pnma Cr₃C(001)", "family": "joints between two conductors", "design": {"substrate": "Cr3C", "film": "HfSiS", "fit": 1}, "method": "One abrupt interface between two stoichiometric slabs in vacuum, at 0 K, with the film strained to the substrate. Indices are on the axes of each space group's standard setting. Each crystal was relaxed beforehand in r²SCAN+rVV10 in VASP. The learned potential PET-MAD ranked its faces and endings, and with D3 chose the arrangement, and but for magnetic metals and some other magnets set the film's thinning and inner displacements and each slab's far face, which DFT holds as they are. r²SCAN+rVV10 in our DFT code (PAW, 480 eV, dipole correction) relaxed up to 6 Å on each side of the interface, and the same atoms of each slab alone, for up to three pairs of endings. The values are those of the pair with the highest work of separation less the cost of its two cuts, which is the potential's less what the bare slabs gain in DFT.", "check_against_measurements": {"summary": "The works were compared with published values for 30 pairs. The 6 pairs of solid elements, whose values rest on estimated surface energies, were 0.27 J/m² off (root mean square), but the 24 of a metal on a carbide, nitride or boride, mostly measured as liquid drops and then raised by 28% (the median by which the solid metals' calculated surface energies exceed their liquids' measured surface tensions), were 1.3 J/m² too high on average, and their differences hardly beat predicting none (1.15 against 1.26 J/m²). The work functions of 41 faces, nearly all of elements, were 0.31 eV off, and 0.11 eV too low on average. Works between other compounds, and the distance, are unchecked. About a fifth of the library was added after this comparison: most of its magnets, ordered alloys and semimetals, every crystal of over 24 atoms, and those with Pr, Nd or a noble gas.", "properties": {"work of separation": {"bar": "missed, with an error in a change of 1.18 J/m², against a bar of 0.45 and 1.44 for predicting no change", "least_change_taken_as_resolved": "1.45 J/m²"}, "contact potential": {"bar": "missed, with an error in a change of 0.41 eV, against a bar of 0.30 and 0.82 for predicting no change", "least_change_taken_as_resolved": "0.45 eV"}}}, "warnings": ["Nothing tests how far the two crystals would react in time, or whether this interface could be grown. Other faces, endings or oxygen contents can give very different values."], "caution": "Some of these results are doubtful; see the notes after them.", "substrate": {"formula": "Cr3C", "space_group": "Pnma", "lattice_lengths_A": [5.187, 6.558, 4.47], "face": "(001)", "cells_in_the_ending": 1, "outer_planes_before_relaxing": "Cr₃, Cr₃ at 0.8 Å, C at 1.2 Å, C at 1.9 Å", "on_the_relaxed_bare_face": "each element's outermost atom lies at a depth of 0.0 Å for Cr and 1.2 Å for C", "bare_work_function_eV": 4.49}, "film": {"formula": "HfSiS", "space_group": "P4/nmm", "lattice_lengths_A": [3.515, 3.515, 7.999], "face": "(001)", "cells_in_the_ending": 1, "outer_planes_before_relaxing": "S, Hf at 0.9 Å", "on_the_relaxed_bare_face": "each element's outermost atom lies at a depth of 0.0 Å for S, 1.0 Å for Hf and 3.1 Å for Si", "note": "The lattice lengths are the unstrained crystal's, and the bare levels the strained film's.", "bare_work_function_eV": 4.79}, "fit": "8 cells of HfSiS(001) on 3 of Cr₃C(001), with [110] along [100], in 102.1 Å² and 240 atoms; the film is strained by +4.3% and −1.1% in the plane and −0.9% along its normal", "values": {"work_of_separation_J_per_m2": 2.55, "shortest_distance_across_A": 2.17, "contact_potential_eV": 0.3}, "standard_errors": {}, "definitions": {"work_of_separation_J_per_m2": "The energy to part the interface into two relaxed slabs, with the film still strained.", "shortest_distance_across_A": "The shortest distance between an atom of the substrate and one of the film.", "contact_potential_eV": "The film's work function less the substrate's, on the bare faces that join."}, "search": ["the learned potential PET-MAD, with D3's dispersion, relaxed 30 placings of 3 pairs of endings, and has a work of separation of 2.73 J/m² for this one", "Cr₃C ends, before relaxing and in one cell of its face, in Cr₃, Cr₃ at 0.8 Å, C at 1.2 Å, C at 1.9 Å", "HfSiS ends, before relaxing and in one cell of its face, in S, Hf at 0.9 Å"], "other_endings": ["in the same DFT with Cr₃C ending in C, Cr₃ at 0.4 Å, Cr₃ at 1.2 Å, C at 1.6 Å, which ranks 0.45 J/m² behind: contact potential +0.14 eV and work of separation 1.84 J/m², with a bare work function of 4.65 eV for Cr₃C and S–Cr nearest across (its joined cell's furthest atom, of C, moved 0.68 Å)", "in the same DFT with Cr₃C ending in C, C at 0.6 Å, Cr₃ at 1.0 Å, Cr₃ at 1.8 Å, which ranks 1.25 J/m² behind: contact potential −0.20 eV and work of separation 1.36 J/m², with a bare work function of 4.99 eV for Cr₃C and S–C nearest across (its joined cell's furthest atom, of S, moved 0.66 Å)"], "bonding": "shortest distance across 2.17 Å (S–Cr, the film's atom first); contacts within 1.17 times their covalent radii and 0.7 Å of both atoms' shortest: S–Cr 21.6 per nm² at 2.17–2.57 Å, Hf–Cr 6.9 per nm² at 2.82–3.60 Å", "structure": {"cell_A": [[5.187, 0.0, 0.0], [0.0, 19.675, 0.0], [0.0, 0.0, 43.2]], "symbols": "C C Cr Cr Cr Cr Cr Cr C C Cr Cr Cr Cr Cr Cr C C Cr Cr Cr Cr Cr Cr C C Cr Cr Cr Cr Cr Cr C C Cr Cr Cr Cr Cr Cr C C Cr Cr Cr Cr Cr Cr C C Cr Cr Cr Cr Cr Cr C C Cr Cr Cr Cr Cr Cr C C Cr Cr Cr Cr Cr Cr C C Cr Cr Cr Cr Cr Cr C C Cr Cr Cr Cr Cr Cr C C Cr Cr Cr Cr Cr Cr C C Cr Cr Cr Cr Cr Cr C C Cr Cr Cr Cr Cr Cr C C Cr Cr Cr Cr Cr Cr C C Cr Cr Cr Cr Cr Cr C C Cr Cr Cr Cr Cr Cr C C Cr Cr Cr Cr Cr Cr S Hf Si Si Hf S S Hf Si Si Hf S S Hf Si Si Hf S S Hf Si Si Hf S S Hf Si Si Hf S S Hf Si Si Hf S S Hf Si Si Hf S S Hf Si Si Hf S S Hf Si Si Hf S S Hf Si Si Hf S S Hf Si Si Hf S S Hf Si Si Hf S S Hf Si Si Hf S S Hf Si Si Hf S S Hf Si Si Hf S S Hf Si Si Hf S", "substrate_atoms": 144, "positions_from_the_learned_potential_A": [[3.45, 4.92, 7.45], [2.11, 1.64, 8.28], [5.08, 4.92, 8.31], [3.46, 0.28, 8.25], [3.46, 3.01, 8.25], [0.93, 0.34, 9.07], [0.93, 2.94, 9.07], [2.4, 4.92, 9.01], [4.57, 1.64, 9.39], [0.64, 4.92, 10.14], [2.76, 1.64, 10.4], [4.22, 6.2, 10.43], [4.23, 3.64, 10.43], [1.68, 6.19, 11.29], [1.68, 3.65, 11.29], [0.13, 1.64, 11.28], [3.26, 4.92, 11.7], [1.94, 1.64, 12.27], [5.06, 4.92, 12.68], [3.5, 0.36, 12.7], [3.5, 2.92, 12.7], [0.9, 0.36, 13.51], [0.9, 2.92, 13.51], [2.46, 4.92, 13.53], [4.53, 1.64, 13.9], [0.65, 4.92, 14.54], [2.72, 1.64, 14.91], [4.28, 6.2, 14.94], [4.28, 3.64, 14.94], [1.67, 6.19, 15.8], [1.67, 3.67, 15.76], [0.16, 1.65, 15.75], [3.25, 4.95, 16.15], [1.94, 1.65, 16.79], [5.02, 4.95, 17.21], [3.51, 0.36, 17.14], [3.52, 2.94, 17.11], [0.82, 0.33, 17.9], [0.9, 2.95, 17.98], [2.44, 4.89, 18.02], [4.53, 1.69, 18.26], [0.68, 4.81, 19.07], [2.69, 1.62, 19.14], [4.25, 6.1, 19.47], [4.24, 3.58, 19.45], [1.84, 6.1, 20.17], [1.74, 3.41, 20.21], [0.21, 1.52, 20.03], [3.45, 11.48, 7.45], [2.11, 8.2, 8.28], [5.08, 11.48, 8.31], [3.46, 6.83, 8.25], [3.46, 9.56, 8.25], [0.93, 6.9, 9.07], [0.93, 9.5, 9.07], [2.4, 11.48, 9.01], [4.57, 8.2, 9.39], [0.64, 11.47, 10.14], [2.76, 8.2, 10.4], [4.22, 12.75, 10.43], [4.23, 10.2, 10.43], [1.68, 12.74, 11.29], [1.68, 10.21, 11.29], [0.13, 8.2, 11.28], [3.26, 11.48, 11.7], [1.94, 8.2, 12.27], [5.06, 11.48, 12.68], [3.5, 6.92, 12.7], [3.5, 9.47, 12.7], [0.9, 6.92, 13.51], [0.9, 9.47, 13.51], [2.46, 11.48, 13.53], [4.53, 8.2, 13.9], [0.65, 11.48, 14.54], [2.72, 8.2, 14.91], [4.28, 12.75, 14.94], [4.28, 10.2, 14.94], [1.68, 12.74, 15.78], [1.68, 10.2, 15.8], [0.14, 8.2, 15.77], [3.25, 11.47, 16.16], [1.92, 8.18, 16.77], [5.03, 11.47, 17.17], [3.51, 6.95, 17.26], [3.53, 9.42, 17.25], [0.94, 6.93, 18.09], [0.96, 9.42, 18.1], [2.43, 11.46, 18.02], [4.5, 8.15, 18.53], [0.64, 11.53, 19.0], [2.75, 8.15, 19.62], [4.13, 12.65, 19.48], [4.32, 10.2, 19.41], [1.66, 12.91, 20.17], [1.92, 10.41, 20.17], [0.21, 8.16, 20.27], [3.45, 18.04, 7.45], [2.11, 14.76, 8.28], [5.08, 18.04, 8.31], [3.46, 13.39, 8.25], [3.46, 16.12, 8.25], [0.93, 13.46, 9.07], [0.93, 16.06, 9.07], [2.4, 18.04, 9.01], [4.57, 14.76, 9.39], [0.64, 18.03, 10.14], [2.76, 14.76, 10.4], [4.22, 19.31, 10.43], [4.23, 16.76, 10.43], [1.68, 19.3, 11.29], [1.68, 16.77, 11.29], [0.13, 14.76, 11.28], [3.26, 18.03, 11.7], [1.94, 14.76, 12.27], [5.06, 18.04, 12.68], [3.5, 13.48, 12.7], [3.5, 16.03, 12.7], [0.9, 13.48, 13.51], [0.9, 16.03, 13.51], [2.46, 18.04, 13.53], [4.53, 14.76, 13.9], [0.65, 18.04, 14.54], [2.72, 14.76, 14.91], [4.28, 19.31, 14.94], [4.28, 16.76, 14.94], [1.67, 19.32, 15.72], [1.67, 16.75, 15.75], [0.14, 14.74, 15.76], [3.23, 18.03, 16.06], [1.92, 14.72, 16.75], [5.01, 18.02, 17.1], [3.51, 13.5, 17.23], [3.51, 15.97, 17.18], [0.9, 13.5, 18.07], [0.95, 16.02, 17.99], [2.44, 18.06, 17.89], [4.53, 14.76, 18.43], [0.68, 18.11, 18.9], [2.76, 14.84, 19.5], [4.19, 19.08, 19.54], [4.29, 16.81, 19.3], [1.75, 19.44, 19.99], [1.98, 16.88, 19.95], [0.18, 14.86, 20.2], [3.46, 1.94, 35.75], [3.46, 19.15, 34.79], [2.17, 0.71, 32.69], [4.76, 0.71, 32.69], [3.47, 1.94, 30.57], [3.47, 19.15, 29.69], [3.46, 1.94, 27.78], [3.46, 19.15, 26.91], [2.16, 0.71, 24.76], [4.73, 0.72, 24.76], [3.49, 1.98, 22.58], [3.32, 19.13, 21.73], [3.46, 6.86, 35.75], [3.46, 4.4, 34.79], [2.17, 5.63, 32.69], [4.76, 5.63, 32.69], [3.47, 6.85, 30.57], [3.47, 4.4, 29.69], [3.46, 6.86, 27.78], [3.46, 4.4, 26.91], [2.2, 5.65, 24.8], [4.72, 5.65, 24.81], [3.51, 6.91, 22.63], [3.45, 4.6, 21.4], [0.87, 4.4, 35.75], [0.87, 1.94, 34.79], [4.76, 3.17, 32.69], [2.17, 3.17, 32.69], [0.87, 4.4, 30.57], [0.87, 1.94, 29.69], [0.87, 4.4, 27.78], [0.87, 1.94, 26.91], [4.73, 3.19, 24.78], [2.19, 3.19, 24.77], [0.85, 4.5, 22.76], [0.93, 2.12, 22.0], [3.46, 11.77, 35.75], [3.46, 9.32, 34.79], [2.17, 10.55, 32.69], [4.76, 10.54, 32.69], [3.47, 11.77, 30.57], [3.47, 9.31, 29.69], [3.46, 11.77, 27.78], [3.46, 9.31, 26.91], [2.2, 10.54, 24.82], [4.75, 10.54, 24.82], [3.44, 11.69, 22.65], [3.57, 9.3, 21.55], [0.87, 9.31, 35.75], [0.87, 6.86, 34.79], [4.76, 8.09, 32.69], [2.17, 8.09, 32.69], [0.87, 9.31, 30.57], [0.87, 6.86, 29.69], [0.87, 9.31, 27.78], [0.87, 6.86, 26.91], [4.75, 8.09, 24.82], [2.21, 8.09, 24.82], [0.9, 9.33, 22.77], [0.91, 6.91, 22.02], [3.46, 16.69, 35.75], [3.46, 14.23, 34.79], [2.17, 15.46, 32.69], [4.76, 15.46, 32.69], [3.47, 16.69, 30.57], [3.47, 14.23, 29.69], [3.46, 16.69, 27.78], [3.46, 14.23, 26.91], [2.19, 15.45, 24.8], [4.75, 15.45, 24.78], [3.44, 16.61, 22.61], [3.51, 14.04, 21.56], [0.87, 14.23, 35.75], [0.87, 11.77, 34.79], [4.76, 13.0, 32.69], [2.17, 13.0, 32.69], [0.87, 14.23, 30.57], [0.87, 11.77, 29.69], [0.87, 14.23, 27.78], [0.87, 11.77, 26.91], [4.74, 12.98, 24.81], [2.21, 12.98, 24.82], [0.92, 14.15, 22.77], [0.87, 11.7, 21.93], [0.87, 19.15, 35.75], [0.87, 16.69, 34.79], [4.76, 17.92, 32.69], [2.17, 17.92, 32.69], [0.87, 19.15, 30.57], [0.87, 16.69, 29.69], [0.87, 19.15, 27.78], [0.87, 16.69, 26.91], [4.72, 17.91, 24.76], [2.14, 17.92, 24.75], [0.76, 19.18, 22.62], [0.8, 16.54, 21.84]], "relaxed_positions_A": [[3.45, 4.92, 7.45], [2.11, 1.64, 8.28], [5.08, 4.92, 8.31], [3.46, 0.28, 8.25], [3.46, 3.01, 8.25], [0.93, 0.34, 9.07], [0.93, 2.94, 9.07], [2.4, 4.92, 9.01], [4.57, 1.64, 9.39], [0.64, 4.92, 10.14], [2.76, 1.64, 10.4], [4.22, 6.2, 10.43], [4.23, 3.64, 10.43], [1.68, 6.19, 11.29], [1.68, 3.65, 11.29], [0.13, 1.64, 11.28], [3.26, 4.92, 11.7], [1.94, 1.64, 12.27], [5.06, 4.92, 12.68], [3.5, 0.36, 12.7], [3.5, 2.92, 12.7], [0.9, 0.36, 13.51], [0.9, 2.92, 13.51], [2.46, 4.92, 13.53], [4.53, 1.64, 13.9], [0.65, 4.92, 14.54], [2.72, 1.64, 14.91], [4.28, 6.2, 14.94], [4.28, 3.64, 14.94], [1.68, 6.2, 15.76], [1.67, 3.66, 15.74], [0.13, 1.66, 15.77], [3.25, 4.94, 16.13], [1.95, 1.64, 16.78], [5.05, 4.92, 17.17], [3.5, 0.35, 17.14], [3.51, 2.95, 17.11], [0.83, 0.34, 17.88], [0.91, 2.94, 17.98], [2.44, 4.89, 17.98], [4.55, 1.7, 18.24], [0.65, 4.83, 19.04], [2.68, 1.64, 19.1], [4.26, 6.12, 19.44], [4.22, 3.54, 19.44], [1.86, 6.02, 20.15], [1.74, 3.47, 20.19], [0.21, 1.5, 20.01], [3.45, 11.48, 7.45], [2.11, 8.2, 8.28], [5.08, 11.48, 8.31], [3.46, 6.83, 8.25], [3.46, 9.56, 8.25], [0.93, 6.9, 9.07], [0.93, 9.5, 9.07], [2.4, 11.48, 9.01], [4.57, 8.2, 9.39], [0.64, 11.47, 10.14], [2.76, 8.2, 10.4], [4.22, 12.75, 10.43], [4.23, 10.2, 10.43], [1.68, 12.74, 11.29], [1.68, 10.21, 11.29], [0.13, 8.2, 11.28], [3.26, 11.48, 11.7], [1.94, 8.2, 12.27], [5.06, 11.48, 12.68], [3.5, 6.92, 12.7], [3.5, 9.47, 12.7], [0.9, 6.92, 13.51], [0.9, 9.47, 13.51], [2.46, 11.48, 13.53], [4.53, 8.2, 13.9], [0.65, 11.48, 14.54], [2.72, 8.2, 14.91], [4.28, 12.75, 14.94], [4.28, 10.2, 14.94], [1.69, 12.75, 15.76], [1.68, 10.19, 15.77], [0.13, 8.2, 15.79], [3.25, 11.47, 16.14], [1.92, 8.18, 16.78], [5.05, 11.48, 17.14], [3.5, 6.93, 17.25], [3.5, 9.44, 17.24], [0.95, 6.91, 18.06], [0.98, 9.46, 18.09], [2.44, 11.48, 18.0], [4.54, 8.17, 18.45], [0.64, 11.52, 18.99], [2.73, 8.16, 19.52], [4.14, 12.7, 19.45], [4.3, 10.21, 19.39], [1.7, 12.88, 20.11], [1.96, 10.41, 20.14], [0.18, 8.14, 20.24], [3.45, 18.04, 7.45], [2.11, 14.76, 8.28], [5.08, 18.04, 8.31], [3.46, 13.39, 8.25], [3.46, 16.12, 8.25], [0.93, 13.46, 9.07], [0.93, 16.06, 9.07], [2.4, 18.04, 9.01], [4.57, 14.76, 9.39], [0.64, 18.03, 10.14], [2.76, 14.76, 10.4], [4.22, 19.31, 10.43], [4.23, 16.76, 10.43], [1.68, 19.3, 11.29], [1.68, 16.77, 11.29], [0.13, 14.76, 11.28], [3.26, 18.03, 11.7], [1.94, 14.76, 12.27], [5.06, 18.04, 12.68], [3.5, 13.48, 12.7], [3.5, 16.03, 12.7], [0.9, 13.48, 13.51], [0.9, 16.03, 13.51], [2.46, 18.04, 13.53], [4.53, 14.76, 13.9], [0.65, 18.04, 14.54], [2.72, 14.76, 14.91], [4.28, 19.31, 14.94], [4.28, 16.76, 14.94], [1.68, 19.32, 15.7], [1.68, 16.74, 15.72], [0.12, 14.75, 15.78], [3.22, 18.03, 16.04], [1.92, 14.75, 16.77], [5.04, 18.04, 17.04], [3.49, 13.49, 17.24], [3.5, 16.01, 17.18], [0.9, 13.5, 18.05], [0.94, 16.07, 17.98], [2.46, 18.05, 17.87], [4.54, 14.78, 18.4], [0.65, 18.09, 18.86], [2.7, 14.85, 19.44], [4.14, 19.09, 19.48], [4.27, 16.82, 19.35], [1.74, 19.39, 19.97], [2.01, 17.03, 20.0], [0.16, 14.92, 20.2], [3.52, 1.93, 35.78], [3.53, 19.14, 34.82], [2.23, 0.7, 32.71], [4.82, 0.7, 32.71], [3.53, 1.92, 30.6], [3.53, 19.14, 29.72], [3.53, 1.93, 27.81], [3.53, 19.14, 26.94], [2.22, 0.69, 24.76], [4.79, 0.71, 24.76], [3.51, 1.97, 22.59], [3.4, 19.13, 21.7], [3.52, 6.84, 35.78], [3.53, 4.39, 34.82], [2.23, 5.62, 32.71], [4.82, 5.62, 32.71], [3.53, 6.84, 30.6], [3.53, 4.38, 29.72], [3.53, 6.84, 27.81], [3.53, 4.38, 26.94], [2.25, 5.64, 24.81], [4.77, 5.64, 24.82], [3.54, 6.91, 22.64], [3.47, 4.63, 21.38], [0.93, 4.38, 35.78], [0.93, 1.93, 34.82], [4.82, 3.16, 32.71], [2.23, 3.16, 32.71], [0.93, 4.38, 30.6], [0.93, 1.93, 29.72], [0.93, 4.38, 27.81], [0.93, 1.93, 26.94], [4.78, 3.18, 24.78], [2.23, 3.18, 24.78], [0.9, 4.51, 22.77], [0.97, 2.13, 21.95], [3.52, 11.76, 35.78], [3.53, 9.3, 34.82], [2.23, 10.53, 32.71], [4.82, 10.53, 32.71], [3.53, 11.76, 30.6], [3.53, 9.3, 29.72], [3.53, 11.76, 27.81], [3.53, 9.3, 26.94], [2.27, 10.52, 24.83], [4.81, 10.53, 24.82], [3.52, 11.69, 22.66], [3.61, 9.3, 21.52], [0.93, 9.3, 35.78], [0.93, 6.84, 34.82], [4.82, 8.07, 32.71], [2.23, 8.07, 32.71], [0.93, 9.3, 30.6], [0.93, 6.84, 29.72], [0.93, 9.3, 27.81], [0.93, 6.84, 26.94], [4.83, 8.09, 24.82], [2.25, 8.09, 24.82], [0.96, 9.32, 22.78], [0.94, 6.92, 21.96], [3.52, 16.68, 35.78], [3.53, 14.22, 34.82], [2.23, 15.45, 32.71], [4.82, 15.45, 32.71], [3.53, 16.68, 30.6], [3.53, 14.22, 29.72], [3.53, 16.68, 27.81], [3.53, 14.22, 26.94], [2.26, 15.43, 24.8], [4.82, 15.43, 24.78], [3.51, 16.61, 22.61], [3.54, 14.01, 21.48], [0.93, 14.22, 35.78], [0.93, 11.76, 34.82], [4.82, 12.99, 32.71], [2.23, 12.99, 32.71], [0.93, 14.22, 30.6], [0.93, 11.76, 29.72], [0.93, 14.22, 27.81], [0.93, 11.76, 26.94], [4.81, 12.97, 24.81], [2.29, 12.97, 24.83], [1.0, 14.14, 22.77], [0.97, 11.69, 21.92], [0.93, 19.14, 35.78], [0.93, 16.68, 34.82], [4.82, 17.91, 32.71], [2.23, 17.91, 32.71], [0.93, 19.14, 30.6], [0.93, 16.68, 29.72], [0.93, 19.14, 27.81], [0.93, 16.68, 26.94], [4.78, 17.9, 24.77], [2.22, 17.9, 24.76], [0.86, 19.15, 22.64], [0.85, 16.5, 21.84]], "largest_force_eV_per_A": 0.079}, "notes_on_the_results": {"warnings": ["HfSiS has few states at its Fermi level, which its faces, strain or doping can therefore move, and it's calculated without spin–orbit coupling."]}, "run_times": ["structure search with the learned potential PET-MAD and D3 (240 atoms): 677 s on 16 vCPUs (AMD EPYC).", "r²SCAN+rVV10 relaxation of a slab in our DFT code, 7 runs (96 to 240 atoms): 92 to 3,466 s each on 16 vCPUs (AMD EPYC, Intel Xeon).", "r²SCAN+rVV10 single point of a slab in our DFT code, 3 runs (240 atoms): 799 to 1,329 s each on 60 vCPUs (Intel Xeon).", "r²SCAN+rVV10 single point of a slab in our DFT code, 4 runs (96 to 144 atoms): 71 to 392 s each on 16 vCPUs (AMD EPYC, Intel Xeon)."]}